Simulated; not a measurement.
{"formula": "ZrSe2", "space_group": "P-3m1", "property": "core-level binding energy in X-ray photoemission", "of": {"line": "Se 3d5/2"}, "method": {"name": "HSE06 without the valence electrons' spin–orbit coupling, with a core electron taken out of one atom in a supercell of 36 atoms, and the valence electrons relaxed (ΔSCF)", "program": "dft", "known_error": "In our tests without moments, this calculation in HSE06 put 15 measured lines of elements past Ti too low by 0.4 to 2.8 eV, so only differences between one element's crystals should be set against measurements."}, "notes": ["The hole leaves the supercell charged. The DFT code adds 0.21 eV for its periodic images, with the electrons' permittivity of 6.5 to 12.8 that it gives in r²SCAN.", "Counted from the valence band's top, an energy tells as much of that top as of the atom's charge, and a spectrum that is counted from the Fermi level would lie higher.", "The energies are the calculation's own, with no measured line to set their scale. In the supercell, the DFT code's search for a lower state of the electrons was off. Satellites, vibrations and surfaces are left out."], "caution": "The crystal's structure or ground state is in some doubt; see the notes after the results.", "values": {"binding_energy_from_the_valence_band_top_eV": 52.47, "counted_from": "the valence band's top"}, "structure": {"cell": {"a": 3.788, "c": 6.183}, "sites": [["Zr", "1a", 0, 0, 0], ["Se", "2d", "1/3", "2/3", 0.2537]], "relaxed_in": "r²SCAN+rVV10", "starting_structure": "a calculated one from the Materials Project"}, "ground_state": {"method": "r²SCAN+rVV10", "program": "dft", "energy_above_hull_meV_per_atom": 0, "magnetic_order": "none"}, "notes_on_the_results": {"notes": ["The same calculation in plain r²SCAN gives 53.63 eV. Part of that difference is the core's own, and alike in all of the element's crystals.", "The remaining notes are on the crystal's structure and ground state.", "At its size, the gap in r²SCAN+rVV10 is typically 20 to 40% too narrow, by our tests, and can be under half the real one."]}, "run_times": {"this_property": ["HSE06 single point (3 atoms, 144 k-points): 10 s on 16 vCPUs (AMD EPYC).", "r²SCAN DFPT permittivity and Born charges with their ground state (3 atoms, 450 k-points, 450-point k-mesh for the density and further k-points of its own for the field's response): 23 s on 4 vCPUs (AMD EPYC).", "pydefect, image-charge correction: 3 s on 4 vCPUs (Intel Xeon).", "HSE06 ΔSCF core-level binding energy from a ground state and a spin-polarised core-hole run (36 atoms, 12 k-points): 34 min on 32 vCPUs (AMD EPYC).", "r²SCAN+rVV10 single point (3 atoms, 144 k-points): 7 s on 4 vCPUs (AMD EPYC).", "r²SCAN single point (3 atoms, 144 k-points): 5 s on 4 vCPUs (AMD EPYC).", "r²SCAN ΔSCF core-level binding energy from a ground state and a spin-polarised core-hole run (36 atoms, 12 k-points): 85 s on 16 vCPUs (AMD EPYC).", "Together these used 19 vCPU-hours."]}}